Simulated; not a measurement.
{"formula": "Li4FeCr3O8", "space_group": "C2/m", "property": "band gap", "method": {"name": "HSE06, without phonons or spin–orbit coupling", "program": "dft", "known_error": "In our tests on 44 magnetic insulators of 3d metals, HSE06 missed the measured gap, mostly an edge of absorption, by 0.7 eV on average, and was usually too wide."}, "notes": ["Excitations within a partly filled d shell can absorb light far below this gap.", "The remaining notes are on the crystal's structure and ground state.", "r²SCAN+U can choose the wrong magnetic order, or give one to a crystal that really has none."], "caution": "The crystal's structure or ground state is in some doubt; see the notes after the results.", "values": {"band_gap_eV": 3.5, "gap_type": null, "least_direct_gap_eV": null, "sizes_of_the_largest_moments_within_atomic_spheres_μB": {"Fe": 4.01, "Cr": 2.46, "O": 0.11}}, "structure": {"cell": {"a": 10.169, "b": 5.833, "c": 5.048, "beta": 109.33}, "sites": [["Li", "4e", 0.25, 0.25, 0], ["Li", "4i", 0.2503, 0, 0.5032], ["Fe", "2a", 0, 0, 0], ["Cr", "2b", 0, 0.5, 0], ["Cr", "4h", 0, 0.252, 0.5], ["O", "4i", 0.1134, 0, 0.7359], ["O", "4i", 0.3865, 0, 0.2558], ["O", "8j", 0.114, 0.2537, 0.2447]], "relaxed_in": "r²SCAN+U (U = 2.5 eV on Fe and 1 eV on Cr)", "starting_structure": "a calculated one from the Materials Project"}, "ground_state": {"method": "r²SCAN+U", "program": "dft", "energy_above_hull_meV_per_atom": 7, "band_gap_eV": 2.27, "magnetic_order": "antiferromagnetic"}, "notes_on_the_results": {"notes": ["Whether the gap is direct is left open, since the calculated cell, of 32 atoms, is nearly 8 copies of a smaller one, whose bands it folds together.", "The remaining notes are on the crystal's structure and ground state.", "A non-collinear magnetic order, of which none was calculated, is likely to be lower.", "In its magnetic order, a distortion shifts atoms by up to 0.02 Å, which is averaged out in the structure that is given."]}, "run_times": {"this_property": ["HSE06 single point with band energies (32 atoms, 24 k-points, bands at 5 k-points, spin-polarised): 56 s on 16 vCPUs (AMD EPYC)."]}}